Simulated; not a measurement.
{"formula": "TaTe3", "space_group": "Cmcm", "property": "phonon-limited electrical resistivity", "method": {"name": "Harmonic phonons and their coupling to the electrons by linear response in r²SCAN, without spin–orbit coupling, and then the Boltzmann equation, whose result our own script scales to the converged plasma energy", "program": "dft", "known_error": "In our tests it gave 0.35 to 1.6 times the measured resistivities of 37 compounds, and typically 0.85 times."}, "notes": ["The mesh of phonons stands for a supercell 12 Å wide. The electrons' smearing of 0.4 eV, with which the phonons were calculated, can hide a weak charge-density wave. For the sums over the Fermi surface, the phonons and their coupling were interpolated onto a much denser mesh.", "The resistivity that is given without an axis is the inverse of the conductivity's mean over directions, the mean free path is a mean too, and the plasma energy a root mean square.", "The mean free path isn't scaled to the converged plasma energy, and its convergence with the mesh for the Fermi surface wasn't checked. With an eighth of the points on the mesh for the Fermi surface, the resistivity comes out within 1%, and the wire's differs by under 1%. The full mesh's density of states is within 3% of the converged one. The phonons' own mesh wasn't refined. At q = (0, 1, 0), q = (0, 1, 0.5), q = (0.5, 0.5, 0) and q = (0.5, 0.5, 0.5) in the reciprocal axes of the cell that is given, where a distortion would double the primitive cell, the phonons are merely interpolated, so an instability there could be missed.", "Spin–orbit coupling is left out, which may matter with Ta.", "In our tests on 20 superconductors, λ in r²SCAN was typically 1.5 times the value inferred from experiment."], "caution": "The crystal's structure or ground state is in some doubt; see the notes after the results.", "structure": {"cell": {"a": 3.641, "b": 13.544, "c": 8.717}, "sites": [["Ta", "4c", 0, 0.2378, 0.25], ["Te", "4c", 0, 0.5817, 0.25], ["Te", "8f", 0, 0.1491, 0.5663]], "relaxed_in": "r²SCAN+rVV10", "starting_structure": "a calculated one from the Alexandria database"}, "values": {"resistivity_300K_microohm_cm": 60, "resistivity_by_axis_300K_microohm_cm": {"a": 30, "b": 460, "c": 71}, "resistivity_rise_300K_percent_per_K": 0.35, "resistivity_77K_microohm_cm": 12, "resistivity_of_8nm_wire_along_best_of_three_axes_300K_microohm_cm": 37, "current_weighted_mean_free_path_300K_nm": 4.5, "drude_lifetime_300K_fs": 8.4, "electronic_thermal_conductivity_by_wiedemann_franz_300K_W_per_m_K": 12, "plasma_energy_eV": 3.1, "plasma_energy_by_axis_eV": {"a": 4.4, "b": 1.1, "c": 3.0}, "root_mean_square_fermi_speed_1e6_m_per_s": 0.49, "states_of_both_spins_at_fermi_level_per_eV_per_atom": 0.44, "electron_phonon_coupling_lambda": 0.51, "transport_electron_phonon_coupling": 0.5, "phonon_energy_below_which_half_of_the_transport_coupling_lies_meV": 11, "phonon_energy_below_which_half_of_the_resistivity_at_77K_lies_meV": 10}, "ground_state": {"method": "r²SCAN+rVV10", "program": "dft", "energy_above_hull_meV_per_atom": 15, "magnetic_order": "none"}, "notes_on_the_results": {"notes": ["The values aren't for the structure given, but for the one to which it relaxes again in r²SCAN without dispersion forces, where its volume is 4.1% larger and its cell's proportions change by 2%.", "In μΩ cm, the resistivity is 1207 times the transport coupling, λ_tr, over the square of the plasma energy in eV, times 0.98 for how fully 300 K excites the phonons, and times 0.98 for the rest: the current favours the states that scatter least, and the bands change within kT of the Fermi level. The rise with temperature and the value at 77 K are by Ziman's formula, which at 77 K lay 10 to 80% above the full Boltzmann equation in our tests.", "The wire is a square one along a, the best of three directions at right angles, whose walls scatter every electron diffusely. Wires in other directions may differ: in our two tests on cubic metals, they gave up to 7% more in NiAl, and about twice as much in ReO₃.", "The remaining notes are on the crystal's structure and ground state.", "Another structure of this formula, one built by analogy with a form of TaSe₃, in space group P2_1/m, lies 13 meV per atom below the crystal."]}, "run_times": {"this_property": ["r²SCAN single point (8 atoms, 40 k-points): 12 s on 4 vCPUs (Intel Xeon).", "r²SCAN relaxation, 2 runs (8 atoms): 12 s (432 k-points, 5 steps) and 24 s (240 k-points, 7 steps) on 16 vCPUs.", "r²SCAN DFPT electron–phonon coupling with its ground state, Boltzmann resistivity and Eliashberg equations (8 atoms, 270 k-points, 10-point q-mesh, 5,120-point fine k- and q-mesh): 29 min on 60 vCPUs (Intel Xeon).", "Together these used 29 vCPU-hours."]}}